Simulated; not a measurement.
{"material": "amorphous SiO₂/largely crystalline HfO₂ with an oxide layer of Pm", "family": "dipole layers between amorphous silica and largely crystalline hafnia", "design": {"dopant": "Pm", "codopant": null, "share": 50}, "added_cations_1e14_per_cm2": {"Pm": 7.26}, "method": "Learned potentials made this structure. NEP89 quenched the two films, and PET-MAD relaxed them, and then, with every mass set to 25 u, melted the middle of the stack at 5000 K, held it at 3200 K for 4.5 ps, cooled it to 1400 K in 9 ps and then to 100 K, and relaxed it. r²SCAN in our DFT code at 500 eV (PAW, Γ point, dipole correction) then relaxed it for up to 12 steps, towards 0.12 eV/Å. Atoms tagged 0 stayed where the potentials put them, and those tagged 2 moved as one body. The undoped stacks' and crystalline oxides' values were calculated beforehand in our DFT code, with the same PAW files. A threshold shift is the vacuum step of a blank, which is the same stack with a layer of HfO₂, less this stack's. The learned potential is poor for open 4f shells, so it melted La in place of Pm, and only the DFT relaxation tells the two apart. There Pm is trivalent, with its 4f electrons held in the core, so their levels are left out of the gap.", "check_against_measurements": "This method missed its check: for six elements, differences between mean shifts were 0.32 V off, where 0.25 was allowed and predicting no change gives 0.44. That supports a large change's direction, and not its size. The other quantities are unchecked. No measured shift was compared for Pm.", "limits": "There is no silicon channel, gate metal or fixed charge, and the layer was put at the interface by hand. The potentials have no explicit long-range electrostatics. PET-MAD's energies favour large dipoles more than r²SCAN's do, so it probably exaggerates differences between layers. The slab's free faces can set its gap. The melt's height is fixed by an assumed volume for each oxide, which the added thickness mostly repeats.", "note": "This is one small glass. Its step scatters from glass to glass by 0.6 to 1.2 V, depending on the layer, so only the mean of many is a prediction. A state's shares are as our DFT code divides it among the atoms, and another division would give other shares.", "caution": "Some of these results are doubtful; see the notes after them.", "zero_of_the_shifts": "The blank only adds HfO₂ to HfO₂, which should shift nothing, yet its vacuum step lies 0.26 ± 0.05 V from that of the stack with no layer, for an unknown cause. So the zero of these shifts is unsure by about that much, and those from the blank were mostly more negative than the measured ones.", "threshold_shift_of_all_cells_V": {"mean": -0.532, "standard_error": 0.08, "cells": 127, "mean_from_the_stack_with_no_layer": -0.267}, "r2SCAN": {"vacuum_step_hafnia_less_silica_eV": -1.08, "slab_gap_eV": 3.889, "highest_filled_state_shares": {"O": 0.94, "Si": 0.01, "Hf": 0.02, "Pm": 0.03}, "lowest_empty_state_shares": {"O": 0.43, "Si": 0.0, "Hf": 0.57, "Pm": 0.0}, "threshold_shift_V": -0.622, "largest_force_left_eV_per_angstrom": 0.088, "dopants": {"Pm": {"effective_coordination_number": 5.59, "oxygen_bond_angstrom": 2.371, "share_of_its_oxygens_on_Si": 0.36, "share_of_its_oxygens_on_Hf": 0.67}}, "Si_O_Si_bridges": 43, "oxygens_on_one_Si": 10, "O_O_bonds": 0}, "structure_from_the_learned_potentials": {"cell_angstrom": [10.5, 10.5, 29.0], "elements": "O O O O O Si Si Si Si O Si Si O O O O O O O O Si Si O O Si Si O O O O Si O O Si Si O O Si O O Si Si Si Si O Si O O O O O O Si Si O O O Si O O O O O Si O O O O O Si O O Hf O Hf Hf Hf Hf O O O O O O O O O O O Hf O O O O O O O O O O O O O O Hf Hf Hf O O O O O Hf Hf Hf O O O O O Hf Hf Hf Hf Hf Hf O Hf O Hf Hf O O O O O Hf Hf O O Hf O O O O O Pm O O Pm Pm Pm O O O O O O Pm Pm O Pm Pm O", "tags": "01101001111001001110010101100011110000111111101110000111000000000011100122111121112121122122212112121221121221212121121212212222112211112122211211111111111111111111", "positions_angstrom": [[1.5, 6.109, 8.475], [8.166, 1.33, 11.928], [10.11, 10.082, 12.211], [9.453, 1.032, 5.148], [0.79, 7.94, 13.857], [4.208, 8.184, 6.153], [9.647, 2.476, 5.943], [0.604, 6.618, 12.952], [8.634, 6.958, 10.906], [5.152, 9.852, 11.208], [8.33, 4.495, 9.241], [3.072, 6.487, 8.342], [7.533, 4.379, 7.845], [0.516, 5.304, 13.903], [8.498, 3.562, 5.53], [2.8, 2.696, 7.467], [2.217, 1.406, 9.744], [1.949, 3.752, 11.173], [4.286, 4.993, 12.182], [9.347, 2.106, 7.506], [7.524, 4.675, 6.258], [7.209, 2.352, 11.107], [7.769, 8.031, 7.587], [2.08, 6.538, 12.098], [6.704, 9.218, 7.617], [10.453, 6.406, 8.662], [9.578, 6.726, 12.249], [3.265, 4.152, 5.383], [8.193, 6.123, 5.874], [9.105, 8.671, 5.347], [1.619, 2.215, 11.019], [1.554, 10.379, 15.232], [9.153, 0.344, 9.659], [5.819, 9.622, 14.609], [9.963, 10.041, 5.66], [0.976, 9.902, 5.14], [5.645, 8.907, 6.432], [2.952, 1.328, 8.332], [6.192, 1.463, 10.231], [0.023, 1.981, 11.062], [3.63, 6.339, 11.498], [5.938, 8.519, 11.823], [9.535, 0.717, 11.222], [5.504, 4.233, 13.093], [9.832, 4.916, 8.813], [2.338, 2.895, 5.911], [6.842, 3.134, 15.772], [3.609, 6.5, 9.894], [7.874, 5.645, 10.317], [3.351, 7.867, 7.506], [0.69, 3.065, 5.779], [9.98, 10.101, 7.282], [4.397, 5.188, 6.021], [5.42, 0.134, 9.766], [5.979, 9.283, 9.048], [4.67, 3.094, 13.912], [5.934, 4.643, 5.818], [2.359, 10.478, 5.755], [3.961, 5.355, 7.59], [3.424, 9.337, 5.333], [2.252, 0.192, 7.388], [2.692, 1.472, 5.161], [4.458, 0.77, 8.596], [8.807, 7.499, 6.48], [10.143, 7.243, 7.343], [4.354, 6.725, 5.406], [9.821, 7.34, 9.851], [8.14, 3.122, 10.033], [6.491, 3.426, 12.064], [9.003, 0.622, 8.063], [7.481, 0.161, 7.634], [7.035, 0.173, 14.914], [3.893, 5.095, 23.431], [5.043, 3.344, 23.856], [0.472, 8.544, 19.406], [0.056, 5.063, 19.238], [4.286, 2.987, 15.984], [3.835, 8.115, 20.003], [10.293, 3.354, 23.86], [1.219, 10.32, 20.294], [4.136, 6.302, 19.461], [1.253, 3.546, 20.195], [2.601, 3.352, 23.806], [10.396, 1.667, 18.548], [5.364, 5.095, 22.042], [1.089, 6.784, 20.212], [6.581, 6.911, 20.257], [5.363, 8.597, 22.039], [10.29, 10.353, 23.855], [0.696, 1.317, 16.364], [7.848, 10.351, 23.805], [7.89, 8.601, 21.848], [5.364, 1.598, 22.037], [7.229, 5.61, 17.644], [2.598, 10.348, 23.802], [2.442, 8.683, 18.807], [9.224, 9.784, 19.666], [2.642, 1.604, 21.847], [6.514, 8.879, 13.295], [2.641, 8.602, 21.843], [7.636, 8.547, 17.758], [5.04, 10.347, 23.852], [5.038, 6.845, 23.854], [9.511, 0.113, 16.031], [7.902, 1.5, 16.171], [1.229, 10.353, 22.329], [7.434, 5.081, 19.61], [7.892, 5.099, 21.85], [10.289, 6.85, 23.856], [7.676, 1.468, 18.155], [7.846, 6.854, 23.805], [9.094, 6.595, 19.429], [6.482, 3.348, 22.33], [8.796, 1.29, 19.74], [1.232, 3.354, 22.331], [3.283, 7.481, 16.396], [5.175, 9.182, 19.081], [7.893, 1.603, 21.849], [6.881, 0.105, 20.282], [7.85, 3.351, 23.807], [8.799, 7.022, 17.326], [3.891, 8.596, 23.428], [9.141, 8.6, 23.433], [3.312, 4.517, 19.314], [6.478, 6.847, 22.331], [9.144, 5.1, 23.434], [2.597, 6.852, 23.798], [3.896, 1.597, 23.431], [9.974, 5.249, 17.243], [1.698, 1.597, 19.55], [6.48, 10.349, 22.33], [0.113, 8.602, 22.043], [6.358, 3.475, 20.171], [4.504, 4.064, 17.69], [3.471, 4.967, 15.318], [2.134, 0.853, 17.772], [9.145, 1.602, 23.434], [7.299, 8.736, 19.632], [0.114, 1.606, 22.043], [2.642, 5.097, 21.845], [1.227, 6.851, 22.327], [9.021, 3.788, 19.628], [8.726, 7.014, 15.325], [0.112, 5.101, 22.041], [0.115, 7.99, 17.544], [7.363, 7.972, 11.169], [2.269, 9.875, 13.186], [6.321, 5.273, 14.001], [4.319, 10.121, 14.274], [3.524, 9.697, 16.734], [1.518, 6.21, 16.143], [8.497, 4.624, 15.06], [4.664, 7.509, 12.009], [3.491, 2.514, 19.559], [1.844, 4.986, 18.152], [4.889, 1.266, 16.809], [2.292, 2.533, 15.639], [2.206, 1.485, 12.376], [5.215, 6.294, 16.234], [9.132, 9.148, 14.325], [9.599, 2.612, 15.689], [2.33, 3.721, 13.468], [5.425, 1.536, 19.056], [5.68, 8.562, 15.796]]}, "structure_after_r2SCAN": {"cell_angstrom": [10.5, 10.5, 29.0], "elements": "O O O O O Si Si Si Si O Si Si O O O O O O O O Si Si O O Si Si O O O O Si O O Si Si O O Si O O Si Si Si Si O Si O O O O O O Si Si O O O Si O O O O O Si O O O O O Si O O Hf O Hf Hf Hf Hf O O O O O O O O O O O Hf O O O O O O O O O O O O O O Hf Hf Hf O O O O O Hf Hf Hf O O O O O Hf Hf Hf Hf Hf Hf O Hf O Hf Hf O O O O O Hf Hf O O Hf O O O O O Pm O O Pm Pm Pm O O O O O O Pm Pm O Pm Pm O", "tags": "01101001111001001110010101100011110000111111101110000111000000000011100122111121112121122122212112121221121221212121121212212222112211112122211211111111111111111111", "positions_angstrom": [[1.5, 6.109, 8.475], [8.163, 1.41, 11.911], [10.151, 10.228, 12.154], [9.453, 1.032, 5.148], [0.746, 8.169, 13.744], [4.208, 8.184, 6.153], [9.647, 2.476, 5.943], [0.587, 6.821, 12.872], [8.622, 7.059, 10.853], [5.164, 9.931, 11.193], [8.311, 4.557, 9.247], [3.072, 6.487, 8.342], [7.533, 4.379, 7.845], [0.554, 5.516, 13.828], [8.498, 3.562, 5.53], [2.8, 2.696, 7.467], [2.232, 1.462, 9.751], [1.904, 3.905, 11.04], [4.229, 5.092, 12.101], [9.347, 2.106, 7.506], [7.524, 4.675, 6.258], [7.174, 2.428, 11.111], [7.769, 8.031, 7.587], [2.062, 6.714, 12.012], [6.704, 9.218, 7.617], [10.459, 6.424, 8.667], [9.565, 6.875, 12.188], [3.265, 4.152, 5.383], [8.193, 6.123, 5.874], [9.105, 8.671, 5.347], [1.587, 2.361, 10.959], [1.581, 10.614, 15.139], [9.126, 0.363, 9.653], [5.733, 9.775, 14.501], [9.963, 10.041, 5.66], [0.976, 9.902, 5.14], [5.645, 8.907, 6.432], [2.952, 1.328, 8.332], [6.203, 1.522, 10.197], [-0.01, 2.107, 10.924], [3.61, 6.463, 11.457], [5.938, 8.597, 11.788], [9.534, 0.844, 11.17], [5.443, 4.365, 13.036], [9.821, 4.947, 8.828], [2.338, 2.895, 5.911], [6.677, 3.311, 15.638], [3.633, 6.585, 9.858], [7.845, 5.753, 10.266], [3.351, 7.867, 7.506], [0.69, 3.065, 5.779], [9.98, 10.101, 7.282], [4.397, 5.188, 6.021], [5.441, 0.177, 9.753], [5.979, 9.306, 9.045], [4.541, 3.256, 13.814], [5.934, 4.643, 5.818], [2.359, 10.478, 5.755], [3.961, 5.355, 7.59], [3.424, 9.337, 5.333], [2.252, 0.192, 7.388], [2.692, 1.472, 5.161], [4.458, 0.77, 8.596], [8.807, 7.499, 6.48], [10.143, 7.243, 7.343], [4.354, 6.725, 5.406], [9.827, 7.407, 9.807], [8.117, 3.208, 10.061], [6.439, 3.506, 12.053], [9.003, 0.622, 8.063], [7.481, 0.161, 7.634], [6.928, 0.361, 14.733], [3.762, 5.484, 23.144], [4.912, 3.733, 23.568], [0.392, 8.941, 19.134], [-0.059, 5.433, 18.959], [4.146, 3.252, 15.834], [3.761, 8.492, 19.751], [10.162, 3.743, 23.572], [1.116, 10.713, 20.028], [4.01, 6.673, 19.208], [1.152, 3.927, 19.913], [2.47, 3.741, 23.519], [10.296, 2.045, 18.289], [5.233, 5.485, 21.755], [0.932, 7.166, 19.934], [6.448, 7.299, 19.955], [5.232, 8.986, 21.752], [10.159, 10.742, 23.567], [0.622, 1.603, 16.131], [7.717, 10.74, 23.518], [7.759, 8.99, 21.561], [5.233, 1.988, 21.75], [7.141, 5.945, 17.271], [2.468, 10.738, 23.515], [2.363, 9.079, 18.582], [9.129, 10.17, 19.412], [2.512, 1.993, 21.56], [6.505, 8.958, 13.261], [2.51, 8.992, 21.555], [7.6, 8.983, 17.503], [4.909, 10.737, 23.565], [4.907, 7.235, 23.567], [9.468, 0.382, 15.672], [7.83, 1.718, 15.928], [1.098, 10.743, 22.042], [7.305, 5.461, 19.293], [7.761, 5.489, 21.563], [10.158, 7.239, 23.568], [7.562, 1.784, 17.904], [7.716, 7.243, 23.518], [8.938, 6.92, 19.141], [6.351, 3.737, 22.043], [8.703, 1.679, 19.471], [1.101, 3.743, 22.044], [3.138, 7.768, 16.216], [5.055, 9.594, 18.811], [7.762, 1.992, 21.562], [6.751, 0.493, 20.013], [7.719, 3.74, 23.52], [8.716, 7.444, 17.054], [3.76, 8.986, 23.141], [9.01, 8.99, 23.146], [3.205, 4.879, 19.06], [6.347, 7.237, 22.043], [9.014, 5.489, 23.147], [2.466, 7.242, 23.511], [3.765, 1.986, 23.143], [9.858, 5.614, 16.976], [1.617, 1.969, 19.276], [6.349, 10.738, 22.042], [-0.018, 8.992, 21.756], [6.224, 3.855, 19.874], [4.42, 4.483, 17.437], [3.32, 5.251, 15.078], [2.021, 1.141, 17.544], [9.014, 1.992, 23.147], [7.186, 9.133, 19.354], [-0.016, 1.996, 21.756], [2.511, 5.487, 21.558], [1.096, 7.241, 22.04], [8.89, 4.163, 19.341], [8.658, 7.35, 15.08], [-0.018, 5.491, 21.754], [0.052, 8.312, 17.302], [7.372, 8.09, 11.122], [2.166, 10.11, 13.142], [6.214, 5.439, 13.949], [4.244, 10.251, 14.104], [3.428, 9.972, 16.562], [1.413, 6.497, 15.902], [8.277, 4.896, 15.236], [4.677, 7.586, 11.971], [3.416, 2.862, 19.259], [1.744, 5.356, 17.892], [4.68, 1.544, 16.694], [2.143, 2.833, 15.409], [2.098, 1.715, 12.379], [4.982, 6.55, 16.005], [8.997, 9.376, 14.065], [9.446, 2.915, 15.524], [2.285, 3.97, 13.316], [5.372, 1.911, 18.816], [5.555, 8.789, 15.74]]}, "notes_on_the_results": {"known_limit": "Where our DFT code holds a lanthanide's 4f shell in the core, it uses pslibrary's PAW files with an added f projector. That projector was set by agreement with VASP, so a repeat in VASP isn't wholly independent. "}, "run_times": ["melt and quench of 2 cells with the learned potential PET-MAD, 64 runs (164 atoms): 2,072 to 5,028 s each on 4 vCPUs (AMD EPYC, Intel Xeon).", "r²SCAN relaxation in our DFT code, 128 runs (164 atoms): 156 to 1,005 s each on 16 vCPUs (AMD EPYC, Intel Xeon).", "HSE06 single point in our DFT code, 4 runs (164 atoms): 430 to 716 s each on 16 vCPUs (AMD EPYC, Intel Xeon)."]}